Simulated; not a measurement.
{"material": "ZnSe/Si₀.₀₃₁₂₅Ge₀.₉₆₈₇₅ on Ge(110)", "family": "junctions between semiconductors of different families", "design": {"substrate": "Ge", "face": "110", "first": "ZnSe", "second": "Si0.03125Ge0.96875"}, "junction": "ZnSe/Si₀.₀₃₁₂₅Ge₀.₉₆₈₇₅ on Ge(110)", "substrate": "Ge", "face": "110", "method": "VASP. Each layer is strained to the substrate's lattice and relaxed in r²SCAN+rVV10. Its band edges are HSE06's, plus the shift that spin–orbit coupling gives the valence edge in r²SCAN. A superlattice of the two, relaxed in r²SCAN, lines them up. An alloy's conduction edge is the centre of its lowest unfolded valley. Its valence edge comes from the centre of its cell's three top levels, split again by the standard three-band formula, with its parents' calculated splitting under this strain and the cell's own strength of spin–orbit coupling.", "check_against_measurements": {"summary": "Against 14 measured junctions between families, the barrier for holes missed by 0.38 eV on average and by up to 0.75. Ten have germanium or its tin alloy as one side, six of them from one laboratory, and all ten steps came out too large in size. Only two join a III–V to a II–VI, and both came out about 0.2 eV too small. The other two, with silicon and copper chloride, came out 0.6 eV too small, and silicon-rich layers were left out of these rules after that was seen. Ten were measured on (001), where the offset depends on the interface's make-up, and all were calculated on (110). Barriers for electrons missed by 0.34 on average, their changes were no better than predicting none, and the gaps weren't scored.", "properties": {"barrier for holes": {"bar": "missed, with values 0.38 eV off on average against a bar of 0.34, though its error in a change is 0.17 where predicting no change has 0.49", "least_change_taken_as_resolved": "0.65 eV"}}, "failed": {"barrier for electrons": "an error in a change of 0.34 eV, against a bar of 0.17 and 0.33 for predicting no change"}}, "limits": "The atoms are at rest and the interfaces abrupt. Each layer is taken as coherent and uniform, whether or not it could be grown so. This method's gaps are mostly too small, by up to about 0.3 eV in cubic III–V compounds, 0.5 in cubic II–VI ones and 0.9 in ZnO, so it can close a narrow gap that is really open. Real interfaces between families mix and dope each other, which is left out. Against the centre of the top levels in cells of 256 atoms, in r²SCAN without spin–orbit coupling, an alloy's valence edge was mostly within 0.04 eV, but up to 0.12 too low in alloys of very unlike anions, whose highest, partly localised level lay up to 0.18 above it. The small cell also mixes the valleys, so the conduction edge can lie 0.3 eV above the cell's lowest level, and is then uncertain by about 0.1.", "definition": "A barrier is the step in energy that a carrier meets in passing from the first layer into the second, as the mean of the superlattice's two interfaces. For electrons it is the second layer's conduction edge less the first's, and for holes the first layer's valence edge less the second's.", "barriers_eV": {"HSE06": {"electrons": -0.039, "holes": -1.591}, "HSE06 with spin–orbit coupling": {"electrons": -0.039, "holes": -1.556}}, "alignment_as_calculated": "of type I, with both carriers in the second layer, though its smaller barrier is near enough to zero for the method's error to change the type", "first_layer": {"material": "ZnSe", "cell": "four atoms", "unstrained_a_by_Vegards_law_A": 5.647, "mean_strain_in_plane_percent": 0.05, "strain_along_growth_axis_percent": -0.03, "mean_tensile_stress_in_plane_GPa": 0.1, "mean_bond_lengths_A": {"Zn–Se": 2.446}, "band_gap_eV": {"HSE06": 2.442, "HSE06 with spin–orbit coupling": 2.319}, "HSE06_valleys_above_conduction_edge_eV": {"Γ": [0.0], "L": [1.22, 1.22, 1.22, 1.22], "X": [1.38, 1.38, 1.39], "Δ": [1.51, 1.51, 1.51]}, "r2SCAN_splitting_of_top_two_valence_bands_eV": 0.002, "structure_before_relaxing": {"cell_A": [[3.995, 0.0, 0.0], [0.0, 5.65, 0.0], [0.0, 0.0, 3.992]], "symbols": ["Zn", "Se", "Zn", "Se"], "positions_A": [[0.0, 0.0, 0.998], [0.0, 1.412, 2.994], [1.998, 2.825, 2.994], [1.998, 4.238, 0.998]]}, "structure_after_relaxing": {"cell_A": [[3.995, 0.0, 0.0], [0.0, 5.65, 0.0], [0.0, 0.0, 3.992]], "symbols": ["Zn", "Se", "Zn", "Se"], "positions_A": [[0.0, 0.0, 0.998], [0.0, 1.412, 2.994], [1.998, 2.825, 2.994], [1.998, 4.238, 0.998]]}}, "second_layer": {"material": "Si0.03125Ge0.96875", "cell": "one special quasirandom structure of 32 atoms", "unstrained_a_by_Vegards_law_A": 5.643, "mean_strain_in_plane_percent": 0.12, "strain_along_growth_axis_percent": -0.03, "mean_tensile_stress_in_plane_GPa": 0.3, "mean_bond_lengths_A": {"Ge–Ge": 2.448, "Si–Ge": 2.41}, "band_gap_eV": {"HSE06": 0.812, "HSE06 with spin–orbit coupling": 0.724}, "HSE06_valleys_above_conduction_edge_eV": {"L": [0.0, 0.0, 0.02, 0.02], "Γ": [0.15], "Δ": [0.22, 0.22, 0.22], "X": [0.4, 0.4, 0.39]}, "splitting_of_top_two_valence_bands_from_its_parents_under_this_strain_eV": 0.01, "small_cells_own_highest_level_above_the_valence_edge_eV": -0.0, "structure_before_relaxing": {"cell_A": [[7.99, 0.0, 0.0], [0.0, 11.3, 0.0], [0.0, 0.0, 7.974]], "symbols": ["Si", "Ge", "Ge", "Ge", "Ge", "Ge", "Ge", "Ge", "Ge", "Ge", "Ge", "Ge", "Ge", "Ge", "Ge", "Ge", "Ge", "Ge", "Ge", "Ge", "Ge", "Ge", "Ge", "Ge", "Ge", "Ge", "Ge", "Ge", "Ge", "Ge", "Ge", "Ge"], "positions_A": [[0.0, 0.0, 0.997], [0.0, 1.412, 2.99], [1.998, 2.825, 2.99], [1.998, 4.238, 0.997], [0.0, 0.0, 4.984], [0.0, 1.412, 6.978], [1.998, 2.825, 6.978], [1.998, 4.238, 4.984], [0.0, 5.65, 0.997], [0.0, 7.062, 2.99], [1.998, 8.475, 2.99], [1.998, 9.888, 0.997], [0.0, 5.65, 4.984], [0.0, 7.062, 6.978], [1.998, 8.475, 6.978], [1.998, 9.888, 4.984], [3.995, 0.0, 0.997], [3.995, 1.412, 2.99], [5.993, 2.825, 2.99], [5.993, 4.238, 0.997], [3.995, 0.0, 4.984], [3.995, 1.412, 6.978], [5.993, 2.825, 6.978], [5.993, 4.238, 4.984], [3.995, 5.65, 0.997], [3.995, 7.062, 2.99], [5.993, 8.475, 2.99], [5.993, 9.888, 0.997], [3.995, 5.65, 4.984], [3.995, 7.062, 6.978], [5.993, 8.475, 6.978], [5.993, 9.888, 4.984]]}, "structure_after_relaxing": {"cell_A": [[7.99, 0.0, 0.0], [0.0, 11.3, 0.0], [0.0, 0.0, 7.978]], "symbols": ["Si", "Ge", "Ge", "Ge", "Ge", "Ge", "Ge", "Ge", "Ge", "Ge", "Ge", "Ge", "Ge", "Ge", "Ge", "Ge", "Ge", "Ge", "Ge", "Ge", "Ge", "Ge", "Ge", "Ge", "Ge", "Ge", "Ge", "Ge", "Ge", "Ge", "Ge", "Ge"], "positions_A": [[-0.0, -0.001, 0.997], [0.0, 1.39, 2.965], [1.993, 2.818, 2.988], [1.998, 4.238, 0.997], [0.0, -0.001, 4.986], [-0.0, 1.39, 7.008], [1.993, 2.818, 6.985], [1.993, 4.231, 4.986], [0.0, 5.649, 0.997], [0.0, 7.063, 2.992], [1.993, 8.481, 2.988], [1.971, 9.91, 0.997], [0.0, 5.649, 4.986], [0.0, 7.063, 6.981], [1.993, 8.481, 6.985], [1.997, 9.888, 4.986], [3.995, -0.0, 0.997], [3.995, 1.414, 2.991], [5.997, 2.818, 2.988], [5.993, 4.238, 0.997], [3.995, -0.0, 4.986], [3.995, 1.414, 6.981], [5.997, 2.818, 6.985], [5.998, 4.231, 4.986], [3.995, 5.65, 0.997], [3.995, 7.07, 2.987], [5.997, 8.481, 2.988], [6.02, 9.91, 0.997], [3.995, 5.649, 4.986], [3.995, 7.07, 6.985], [5.997, 8.481, 6.985], [5.993, 9.888, 4.986]]}}, "superlattice_before_relaxing": {"cell_A": [[7.99, 0.0, 0.0], [0.0, 11.3, 0.0], [0.0, 0.0, 31.923]], "symbols": ["Zn", "Se", "Zn", "Se", "Zn", "Se", "Zn", "Se", "Zn", "Se", "Zn", "Se", "Zn", "Se", "Zn", "Se", "Zn", "Se", "Zn", "Se", "Zn", "Se", "Zn", "Se", "Zn", "Se", "Zn", "Se", "Zn", "Se", "Zn", "Se", "Zn", "Se", "Zn", "Se", "Zn", "Se", "Zn", "Se", "Zn", "Se", "Zn", "Se", "Zn", "Se", "Zn", "Se", "Zn", "Se", "Zn", "Se", "Zn", "Se", "Zn", "Se", "Zn", "Se", "Zn", "Se", "Zn", "Se", "Zn", "Se", "Si", "Ge", "Ge", "Ge", "Ge", "Ge", "Ge", "Ge", "Ge", "Ge", "Ge", "Ge", "Ge", "Ge", "Ge", "Ge", "Ge", "Ge", "Ge", "Ge", "Ge", "Ge", "Ge", "Ge", "Ge", "Ge", "Ge", "Ge", "Ge", "Ge", "Ge", "Ge", "Si", "Ge", "Ge", "Ge", "Ge", "Ge", "Ge", "Ge", "Ge", "Ge", "Ge", "Ge", "Ge", "Ge", "Ge", "Ge", "Ge", "Ge", "Ge", "Ge", "Ge", "Ge", "Ge", "Ge", "Ge", "Ge", "Ge", "Ge", "Ge", "Ge", "Ge", "Ge"], "positions_A": [[7.99, 0.0, 0.998], [7.99, 1.412, 2.994], [1.998, 2.825, 2.994], [1.998, 4.238, 0.998], [7.99, 0.0, 4.99], [7.99, 1.412, 6.986], [1.998, 2.825, 6.986], [1.998, 4.238, 4.99], [7.99, 0.0, 8.981], [7.99, 1.412, 10.977], [1.998, 2.825, 10.977], [1.998, 4.238, 8.981], [7.99, 0.0, 12.973], [7.99, 1.412, 14.969], [1.998, 2.825, 14.969], [1.998, 4.238, 12.973], [7.99, 5.65, 0.998], [7.99, 7.062, 2.994], [1.998, 8.475, 2.994], [1.998, 9.888, 0.998], [7.99, 5.65, 4.99], [7.99, 7.062, 6.986], [1.998, 8.475, 6.986], [1.998, 9.888, 4.99], [7.99, 5.65, 8.981], [7.99, 7.062, 10.977], [1.998, 8.475, 10.977], [1.998, 9.888, 8.981], [7.99, 5.65, 12.973], [7.99, 7.062, 14.969], [1.998, 8.475, 14.969], [1.998, 9.888, 12.973], [3.995, 0.0, 0.998], [3.995, 1.412, 2.994], [5.993, 2.825, 2.994], [5.993, 4.238, 0.998], [3.995, 0.0, 4.99], [3.995, 1.412, 6.986], [5.993, 2.825, 6.986], [5.993, 4.238, 4.99], [3.995, 0.0, 8.981], [3.995, 1.412, 10.977], [5.993, 2.825, 10.977], [5.993, 4.238, 8.981], [3.995, 0.0, 12.973], [3.995, 1.412, 14.969], [5.993, 2.825, 14.969], [5.993, 4.238, 12.973], [3.995, 5.65, 0.998], [3.995, 7.062, 2.994], [5.993, 8.475, 2.994], [5.993, 9.888, 0.998], [3.995, 5.65, 4.99], [3.995, 7.062, 6.986], [5.993, 8.475, 6.986], [5.993, 9.888, 4.99], [3.995, 5.65, 8.981], [3.995, 7.062, 10.977], [5.993, 8.475, 10.977], [5.993, 9.888, 8.981], [3.995, 5.65, 12.973], [3.995, 7.062, 14.969], [5.993, 8.475, 14.969], [5.993, 9.888, 12.973], [7.99, 11.299, 16.964], [0.0, 1.39, 18.932], [1.993, 2.818, 18.955], [1.998, 4.238, 16.964], [0.0, 11.299, 20.953], [0.0, 1.39, 22.975], [1.993, 2.818, 22.952], [1.993, 4.231, 20.953], [0.0, 5.649, 16.964], [0.0, 7.063, 18.959], [1.993, 8.481, 18.955], [1.971, 9.91, 16.964], [0.0, 5.649, 20.953], [0.0, 7.063, 22.948], [1.993, 8.481, 22.952], [1.997, 9.888, 20.953], [3.995, 11.3, 16.964], [3.995, 1.414, 18.958], [5.997, 2.818, 18.955], [5.993, 4.238, 16.964], [3.995, 11.3, 20.953], [3.995, 1.414, 22.948], [5.997, 2.818, 22.952], [5.998, 4.231, 20.953], [3.995, 5.65, 16.964], [3.995, 7.07, 18.954], [5.997, 8.481, 18.955], [6.02, 9.91, 16.964], [3.995, 5.649, 20.953], [3.995, 7.07, 22.952], [5.997, 8.481, 22.952], [5.993, 9.888, 20.953], [7.99, 11.299, 24.942], [0.0, 1.39, 26.91], [1.993, 2.818, 26.933], [1.998, 4.238, 24.942], [0.0, 11.299, 28.931], [0.0, 1.39, 30.953], [1.993, 2.818, 30.93], [1.993, 4.231, 28.931], [0.0, 5.649, 24.942], [0.0, 7.063, 26.937], [1.993, 8.481, 26.933], [1.971, 9.91, 24.942], [0.0, 5.649, 28.931], [0.0, 7.063, 30.926], [1.993, 8.481, 30.93], [1.997, 9.888, 28.931], [3.995, 11.3, 24.942], [3.995, 1.414, 26.936], [5.997, 2.818, 26.933], [5.993, 4.238, 24.942], [3.995, 11.3, 28.931], [3.995, 1.414, 30.926], [5.997, 2.818, 30.93], [5.998, 4.231, 28.931], [3.995, 5.65, 24.942], [3.995, 7.07, 26.932], [5.997, 8.481, 26.933], [6.02, 9.91, 24.942], [3.995, 5.649, 28.931], [3.995, 7.07, 30.93], [5.997, 8.481, 30.93], [5.993, 9.888, 28.931]]}, "superlattice_after_relaxing": {"cell_A": [[7.99, 0.0, 0.0], [0.0, 11.3, 0.0], [0.0, 0.0, 31.923]], "symbols": ["Zn", "Se", "Zn", "Se", "Zn", "Se", "Zn", "Se", "Zn", "Se", "Zn", "Se", "Zn", "Se", "Zn", "Se", "Zn", "Se", "Zn", "Se", "Zn", "Se", "Zn", "Se", "Zn", "Se", "Zn", "Se", "Zn", "Se", "Zn", "Se", "Zn", "Se", "Zn", "Se", "Zn", "Se", "Zn", "Se", "Zn", "Se", "Zn", "Se", "Zn", "Se", "Zn", "Se", "Zn", "Se", "Zn", "Se", "Zn", "Se", "Zn", "Se", "Zn", "Se", "Zn", "Se", "Zn", "Se", "Zn", "Se", "Si", "Ge", "Ge", "Ge", "Ge", "Ge", "Ge", "Ge", "Ge", "Ge", "Ge", "Ge", "Ge", "Ge", "Ge", "Ge", "Ge", "Ge", "Ge", "Ge", "Ge", "Ge", "Ge", "Ge", "Ge", "Ge", "Ge", "Ge", "Ge", "Ge", "Ge", "Ge", "Si", "Ge", "Ge", "Ge", "Ge", "Ge", "Ge", "Ge", "Ge", "Ge", "Ge", "Ge", "Ge", "Ge", "Ge", "Ge", "Ge", "Ge", "Ge", "Ge", "Ge", "Ge", "Ge", "Ge", "Ge", "Ge", "Ge", "Ge", "Ge", "Ge", "Ge", "Ge"], "positions_A": [[7.989, -0.022, 0.933], [7.989, 1.257, 3.034], [1.995, 2.656, 3.004], [1.995, 4.142, 1.028], [7.989, -0.15, 5.022], [7.99, 1.267, 7.01], [1.997, 2.677, 6.98], [1.996, 4.091, 4.987], [7.991, -0.148, 9.001], [7.992, 1.267, 10.999], [2.0, 2.675, 10.955], [1.998, 4.092, 8.97], [7.992, -0.179, 12.972], [7.992, 1.294, 14.988], [2.007, 2.802, 15.038], [1.999, 4.081, 12.941], [7.989, 5.627, 0.942], [7.989, 6.909, 3.038], [1.996, 8.307, 3.004], [1.996, 9.793, 1.027], [7.989, 5.499, 5.023], [7.99, 6.919, 7.006], [1.997, 8.328, 6.98], [1.997, 9.741, 4.987], [7.991, 5.502, 8.992], [7.992, 6.914, 10.986], [2.0, 8.321, 10.953], [1.998, 9.742, 8.971], [7.992, 5.481, 12.969], [7.992, 6.97, 14.94], [1.991, 8.467, 15.044], [2.001, 9.733, 12.935], [3.994, -0.023, 0.941], [3.994, 1.259, 3.038], [5.992, 2.656, 3.004], [5.992, 4.142, 1.028], [3.994, -0.151, 5.022], [3.995, 1.269, 7.005], [5.993, 2.677, 6.98], [5.992, 4.091, 4.987], [3.996, -0.149, 8.991], [3.997, 1.267, 10.983], [5.993, 2.675, 10.955], [5.994, 4.092, 8.97], [3.997, -0.169, 12.961], [3.997, 1.315, 14.936], [5.986, 2.802, 15.038], [5.996, 4.081, 12.941], [3.993, 5.626, 0.939], [3.994, 6.909, 3.036], [5.991, 8.307, 3.004], [5.991, 9.793, 1.027], [3.994, 5.499, 5.022], [3.995, 6.918, 7.007], [5.993, 8.328, 6.98], [5.992, 9.741, 4.987], [3.996, 5.5, 8.994], [3.997, 6.911, 10.99], [5.994, 8.321, 10.953], [5.993, 9.742, 8.971], [3.997, 5.485, 12.979], [3.997, 6.986, 14.948], [6.002, 8.467, 15.043], [5.993, 9.733, 12.935], [7.991, 11.354, 17.031], [0.001, 1.554, 18.916], [1.991, 2.984, 18.965], [2.0, 4.287, 16.906], [0.0, 11.449, 20.935], [-0.0, 1.543, 22.955], [1.993, 2.97, 22.961], [1.994, 4.381, 20.966], [0.001, 5.679, 17.063], [0.001, 7.236, 18.954], [1.992, 8.653, 18.963], [1.956, 9.968, 16.907], [0.0, 5.797, 20.94], [-0.0, 7.215, 22.935], [1.993, 8.632, 22.962], [1.997, 10.038, 20.967], [3.996, 11.321, 17.062], [3.996, 1.585, 18.949], [6.001, 2.984, 18.965], [5.993, 4.287, 16.906], [3.995, 11.449, 20.938], [3.995, 1.566, 22.934], [5.997, 2.97, 22.961], [5.997, 4.381, 20.966], [3.996, 5.683, 17.065], [3.996, 7.247, 18.949], [5.999, 8.653, 18.963], [6.037, 9.968, 16.907], [3.995, 5.799, 20.938], [3.995, 7.222, 22.937], [5.997, 8.632, 22.962], [5.994, 10.038, 20.967], [7.99, 11.454, 24.918], [-0.001, 1.54, 26.88], [1.992, 2.966, 26.94], [1.997, 4.39, 24.95], [-0.001, 11.47, 28.905], [-0.001, 1.46, 30.976], [1.998, 2.854, 30.823], [1.994, 4.408, 28.928], [-0.0, 5.801, 24.928], [-0.001, 7.214, 26.919], [1.991, 8.633, 26.939], [1.968, 10.066, 24.948], [-0.001, 5.821, 28.919], [-0.001, 7.108, 30.989], [1.997, 8.501, 30.824], [1.996, 10.06, 28.934], [3.995, 11.451, 24.926], [3.995, 1.563, 26.917], [5.998, 2.966, 26.94], [5.992, 4.39, 24.95], [3.994, 11.47, 28.919], [3.994, 1.459, 30.988], [5.99, 2.854, 30.823], [5.994, 4.408, 28.928], [3.995, 5.801, 24.925], [3.995, 7.226, 26.907], [5.998, 8.633, 26.939], [6.022, 10.066, 24.948], [3.994, 5.822, 28.905], [3.994, 7.103, 30.982], [5.991, 8.501, 30.824], [5.992, 10.06, 28.934]]}, "run_times": ["r²SCAN+rVV10 relaxation of a strained layer in VASP, 2 runs (4 to 32 atoms): 89 to 2,300 s each on 16 vCPUs (AMD EPYC).", "r²SCAN and HSE06 levels of a strained layer in VASP, 2 runs (4 to 32 atoms): 162 to 3,986 s each on 16 vCPUs (AMD EPYC).", "r²SCAN levels of a strained layer, without and with spin–orbit coupling, in VASP, 2 runs (4 to 32 atoms): 37 to 894 s each on 16 vCPUs (Intel Xeon).", "r²SCAN relaxation of the superlattice in VASP (128 atoms): 4,211 s on 60 vCPUs (AMD EPYC)."]}